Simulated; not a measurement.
{"formula": "LiMnTeO6", "space_group": "P312", "property": "relaxed structure and formation energy", "method": {"name": "r²SCAN", "program": "dft", "known_error": "On oxides and halides in our tests, it missed measured formation enthalpies by 0.07 eV per atom and volumes by 1% on average. Its competing phases and elements may have used any of our builds. Put on one zero, their energies agreed within 0.13 meV per atom in nine of ten, but about one magnetic run in fifty ended in another state."}, "notes": ["The values with spin–orbit coupling rest on a further run, with no atom moved and the spins started along c. All the others leave it out.", "The hull is built from a list of measured and predicted phases of these elements, in the same method. Most of those were relaxed by a learned potential and then loosely by DFT, which in a few left the potential's cell as it was.", "In our tests the cohesive energies of 22 transition metals missed by 0.4 eV per atom on average, and a compound carries its elements' errors in proportion.", "The states at the Fermi level are averaged over about 0.1 eV.", "Our list of phases has no other structure of this formula, so none was compared.", "Without a U, r²SCAN can turn an insulating oxide or halide with moments into a metal.", "r²SCAN can give a metal moments that are too large, or that the real one lacks, and can choose the wrong order."], "values": {"formation_energy_eV_per_atom": -1.416, "energy_above_hull_meV_per_atom": 135, "cohesive_energy_eV_per_atom": 4.1, "band_gap_eV": 0.0, "states_at_fermi_level_per_eV_per_atom": 0.43, "unenhanced_sommerfeld_coefficient_mJ_per_K2_per_mol_of_atoms": 1.0, "density_g_per_cm3": 4.86, "volume_Å3_per_atom": 10.84, "magnetic_order": "ferromagnetic", "kind_of_order_is_decided_in_this_method": true, "net_moment_μB_per_formula_unit": 2.0, "formation_energy_with_spin_orbit_eV_per_atom": -1.409, "band_gap_with_spin_orbit_eV": 0.0, "states_at_fermi_level_with_spin_orbit_per_eV_per_atom": 0.43, "dimensions_of_bonding": 3, "is_polar": false, "nearest_neighbours_Å": {"Mn–O": 1.88, "Te–O": 1.93, "Li–O": 2.19}, "neighbours": {"Li": "6 O at 2.19 Å [LiO₆ octahedron]", "Mn": "6 O at 1.88 Å [MnO₆ octahedron, angles 83 to 93°]", "Te": "6 O at 1.93 Å [TeO₆ octahedron, angles 80 to 94°]", "O": "1 Mn at 1.88 Å, 1 Te at 1.93 Å (Mn–O–Te 98°) and 1 Li at 2.19 Å"}, "shortest_distances_of_other_pairs_Å": {"Li–Mn": 3.66}, "lowest_mixture_of_other_formulas": [{"formula": "Li2MnTeO6", "space_group": "P-31c", "share_of_atoms": 0.556, "formation_energy_eV_per_atom": -1.814, "structure_is_from": "our own calculations"}, {"formula": "TeO3", "space_group": "R-3c", "share_of_atoms": 0.222, "formation_energy_eV_per_atom": -0.932, "structure_is_from": "the Materials Project"}, {"formula": "MnO2", "space_group": "P4_2/mnm", "share_of_atoms": 0.167, "formation_energy_eV_per_atom": -2.008, "structure_is_from": "the Materials Project"}, {"formula": "O2", "space_group": "C2/m", "share_of_atoms": 0.056, "formation_energy_eV_per_atom": -0.028, "structure_is_from": "the Materials Project"}], "energy_above_that_mixture_meV_per_atom": 135}, "structure": {"cell": {"a": 4.994, "c": 4.518}, "sites": [["Li", "1a", 0, 0, 0], ["Mn", "1d", "1/3", "2/3", 0.5], ["Te", "1f", "2/3", "1/3", 0.5], ["O", "6l", 0.0079, 0.3667, 0.7292]], "relaxed_in": "r²SCAN", "before_relaxation": {"source": "a calculated one from the Open Quantum Materials Database", "space_group": "C2", "cell": {"a": 5.008, "b": 8.779, "c": 4.352, "beta": 92.28}, "sites": [["Li", "2a", 0, 0, 0], ["Mn", "2b", 0, 0.668, 0.5], ["Te", "2b", 0, 0.3379, 0.5], ["O", "4c", 0.1508, 0.5049, 0.7389], ["O", "4c", 0.1816, 0.8215, 0.7418], ["O", "4c", 0.1872, 0.1797, 0.7394]]}}, "notes_on_the_results": {"notes": ["DFT reaches this structure both by itself and after a learned potential has taken the relaxation's first steps. No distortion of lower symmetry was looked for, except any that an order of spins or orbitals brings, so the crystal may be unstable against one.", "The crystal's relaxation began in space group C2 with 9 atoms in the primitive cell, and ended within 0.03 Å of the higher symmetry of space group P312.", "Through its 6 O, Li shares corners with 6 Mn and 6 Te. Through its 6 O, Mn shares edges with 3 Te, and corners with 6 Li. Through its 6 O, Te shares edges with 3 Mn, and corners with 6 Li.", "The formation energy is relative to bcc Li, antiferromagnetic δ-Mn (lower in r²SCAN than its usual form), trigonal Te and O₂ molecules."]}, "run_times": {"relaxation_and_ground_state": ["The learned potential PET-OMat, first guess at the structure, which DFT may not use (9 atoms): 11 s on 4 vCPUs (AMD EPYC).", "r²SCAN single point, 8 runs: from 15 s (9 atoms, 90 k-points, spin-polarised) to 39 s (9 atoms, 288 k-points, spin-polarised, light settings) on 4 vCPUs (Intel Xeon), summing to 3.8 min.", "r²SCAN single point, 12 runs (spin-polarised): from 11 s (18 atoms, 128 k-points, light settings) to 3.1 min (36 atoms, 220 k-points) on 16 vCPUs (Intel Xeon), summing to 8.6 min.", "r²SCAN relaxation, 9 runs (spin-polarised): from 20 s (9 atoms, 144 k-points, 6 steps) to 11 min (36 atoms, 120 k-points, 16 steps) on 16 vCPUs (Intel Xeon), summing to 21 min.", "r²SCAN single point with band energies, 2 runs (9 atoms, 864 k-points, spin-polarised): 33 s (bands at 50 k-points) and 45 s (bands at 582 k-points) on 16 vCPUs (Intel Xeon).", "r²SCAN single point with density of states (9 atoms, 216 k-points, 1,728-point k-mesh for the density of states, spin-polarised): 25 s on 16 vCPUs (Intel Xeon).", "r²SCAN+SOC single point with density of states (9 atoms, 216 k-points, 1,728-point k-mesh for the density of states): 37 s on 16 vCPUs (AMD EPYC).", "Together these used 8.7 vCPU-hours."]}}